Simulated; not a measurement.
{"formula": "RbMg2Cl5", "space_group": "Cmcm", "property": "spin–orbit splittings at the band edges", "method": {"name": "r²SCAN with spin–orbit coupling", "program": "dft", "known_error": "In our tests on 11 semiconductors with no atom heavier than tellurium, r²SCAN's split-off energies were typically 5% under the measured ones (in Carrier and Wei, arXiv:cond-mat/0403409), while its gaps are usually too narrow, and its spin splittings have had only one test against measurement (Sakano et al., arXiv:1205.3005)."}, "notes": ["The bands, and so the gap, were made self-consistent with spin–orbit coupling, with no atom moved.", "The crystal has an inversion, which with time reversal keeps every level twofold, so no band's spins are split.", "Coordinates of k are in the reciprocal axes of the conventional cell.", "The remaining notes are on the crystal's structure and ground state.", "The gap of a halide in r²SCAN+rVV10 is typically 25 to 35% too narrow, by our tests."], "structure": {"cell": {"a": 5.23, "b": 11.606, "c": 12.666}, "sites": [["Rb", "4c", 0, 0.0055, 0.25], ["Mg", "8f", 0, 0.3543, 0.0567], ["Cl", "4c", 0, 0.2904, 0.25], ["Cl", "8f", 0, 0.1633, 0.5345], ["Cl", "8f", 0, 0.4468, 0.6173]], "relaxed_in": "r²SCAN+rVV10", "starting_structure": "a calculated one from the Alexandria database"}, "values": {"r²SCAN_gap_without_the_coupling_eV": 5.55, "r²SCAN_gap_with_the_coupling_eV": 5.55, "valence_top_at": "zone-boundary point k = (0, 1, 0)", "conduction_bottom_at": "Γ", "valence_spin_splitting_meV": 0, "valence_spin_splitting_coefficient_α_eV_Å": 0, "conduction_spin_splitting_meV": 0, "conduction_spin_splitting_coefficient_α_eV_Å": 0}, "ground_state": {"method": "r²SCAN+rVV10", "program": "dft", "energy_above_hull_meV_per_atom": 52, "magnetic_order": "none"}, "notes_on_the_results": {"notes": ["Without the coupling, neither edge is a threefold level that lies clear of the other bands, so no split-off energy is given."]}, "run_times": {"this_property": ["r²SCAN single point, 2 runs (16 atoms): 16 s (24 k-points) and 34 s (147 k-points) on 4 vCPUs (Intel Xeon).", "r²SCAN single point with band energies (16 atoms, 24 k-points, bands at 36 k-points): 7 s on 16 vCPUs (Intel Xeon).", "r²SCAN single point with band energies (16 atoms, 24 k-points, bands at 8 k-points): 19 s on 4 vCPUs (Intel Xeon).", "r²SCAN+SOC single point with band energies (16 atoms, 24 k-points, with a search for the band edges over many further k-points): 24 s on 16 vCPUs (Intel Xeon).", "Together these used 13 vCPU-minutes."]}}